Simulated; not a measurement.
{"formula": "KSr2NpCl8", "space_group": "P2/m", "property": "Bader charges", "method": {"name": "r²SCAN+U (U = 1 eV on Np), with Bader's analysis of the density", "program": "our DFT code", "known_error": "In our tests on over 100 crystals, our DFT code's and VASP's mean charges of an element differed by 0.01 e in the median, and by about 0.3 e at most, in perchlorates, where our DFT code's match a calculation with all the electrons."}, "notes": ["Sites are numbered by element in the order of the structure's list, and are given only where an element's atoms differ by 0.05 e or more.", "A Bader charge is not an oxidation state: in a salt it's usually smaller, and in an alloy it also counts how the atoms share the space.", "Our own script averages the atoms' charges, and gives any maximum of the density on a bond between two like atoms of a non-metal or metalloid to those atoms.", "The values leave out spin–orbit coupling.", "The remaining notes are on the crystal's structure and ground state.", "The ground state's moments on neptunium are the spins alone, without the orbital moments that spin–orbit coupling brings. The real moments on neptunium, and their order, may be quite different, or they may vanish.", "With spin–orbit coupling a gap in r²SCAN+U is usually too narrow, so it needn't be nearer the real one than the gap without.", "r²SCAN+U can choose the wrong magnetic order, or give one to a crystal that really has none."], "caution": "The crystal's structure or ground state is in some doubt; see the notes after the results.", "structure": {"cell": {"a": 6.656, "b": 8.996, "c": 6.652, "beta": 90.24}, "sites": [["K", "1a", 0, 0, 0], ["Sr", "2l", 0.5, 0.2455, 0.5], ["Np", "1b", 0, 0.5, 0], ["Cl", "2m", 0.2681, 0, 0.3635], ["Cl", "2n", 0.2591, 0.5, 0.3354], ["Cl", "4o", 0.2405, 0.2796, 0.8476]], "relaxed_in": "r²SCAN+U (U = 1 eV on Np)", "starting_structure": "a calculated one from the Alexandria database"}, "values": {"mean_charges_e": {"K": 0.87, "Sr": 1.65, "Np": 2.14, "Cl": -0.79}, "charges_of_unlike_sites_e": {"Cl1": -0.82, "Cl2": -0.79, "Cl3": -0.77}, "mean_basin_volumes_Å3": {"K": 21.3, "Sr": 19.6, "Np": 21.4, "Cl": 37.6}}, "ground_state": {"method": "r²SCAN+U", "program": "our DFT code", "energy_above_hull_meV_per_atom": 69, "magnetic_order": "ferromagnetic", "kind_of_order_is_decided_in_this_method": false}, "notes_on_the_results": {"notes": ["The basins leave out 4% of the cell, where the density is under 0.001 electrons per bohr³.", "The remaining notes are on the crystal's structure and ground state.", "The magnetic order is undecided, since the lowest states are too close to rank with confidence."]}, "run_times": {"this_property": ["Our DFT code, r²SCAN+U single point with Bader charges (12 atoms, 108 k-points, spin-polarised): 43 s on 16 vCPUs (Intel Xeon)."]}}